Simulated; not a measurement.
{"formula": "Pb6B10O21", "space_group": "P-1", "property": "orbital make-up of the electronic states", "method": {"name": "r²SCAN, with Löwdin's projections of the states", "program": "our DFT code", "known_error": "In our tests on 61 crystals, our DFT code and VASP agreed within 0.05 eV on a centre and 1 point on a share nine times in ten, but another choice of orbitals often changes a share by 10 to 60% of itself, and typically moves a centre by 0.1 eV, or by 0.3 for an early metal's d and 0.7 for a metal's p."}, "notes": ["Our DFT code projects the states on free atoms' orbitals, made orthogonal by Löwdin's method, and our own script averages over energy, so counts and shares are approximate.", "A shell's centre is the mean energy of the middle 80% of its filled states, over all its element's atoms, and its marks are the means around their 10% and 90% points. Its count includes its share of the bonds, so a formally empty shell has one too.", "What a shell has below the lowest energy that is counted, as in the 2s bands of N, O and F, is left out, so its count can be short.", "Energies are from the valence-band top, and states are counted down to −12 eV, or −17 for Pb 6s. A shell may have gaps between its marks, so its centre is a mean and needn't be a level. Weight in a distant band can pull a mark far out, and the centre too.", "The shares of the highest filled and the lowest empty state are means over any states that are degenerate with them. Those within 0.3 eV can differ, since a flatter band nearby can outweigh that state.", "The rest of the states lies in shells that aren't named, such as most elements' outer s, or in no orbital, as between the atoms.", "These states are calculated without spin–orbit coupling, which would split Pb 6p.", "The remaining notes are on the crystal's structure and ground state.", "The gap in r²SCAN is typically 20 to 30% too narrow, by our tests.", "With spin–orbit coupling a gap in r²SCAN is usually too narrow, so it needn't be nearer the real one than the gap without."], "structure": {"cell": {"a": 6.848, "b": 7.007, "c": 11.185, "alpha": 82.92, "beta": 78.3, "gamma": 61.16}, "sites": [["Pb", "2i", 0.0344, 0.7608, 0.5898], ["Pb", "2i", 0.241, 0.2638, 0.064], ["Pb", "2i", 0.3438, 0.1433, 0.6986], ["B", "2i", 0.1674, 0.5344, 0.2979], ["B", "2i", 0.2179, 0.869, 0.9451], ["B", "2i", 0.2768, 0.8255, 0.2415], ["B", "2i", 0.4444, 0.5672, 0.796], ["B", "2i", 0.4727, 0.3291, 0.4272], ["O", "1a", 0, 0, 0], ["O", "2i", 0.0312, 0.4816, 0.7112], ["O", "2i", 0.1135, 0.7674, 0.2938], ["O", "2i", 0.2328, 0.0375, 0.2379], ["O", "2i", 0.2455, 0.4286, 0.4179], ["O", "2i", 0.2604, 0.6828, 0.8919], ["O", "2i", 0.3519, 0.4227, 0.2002], ["O", "2i", 0.3717, 0.6641, 0.6739], ["O", "2i", 0.3737, 0.9359, 0.9455], ["O", "2i", 0.4475, 0.7778, 0.471], ["O", "2i", 0.4989, 0.6697, 0.2001]], "relaxed_in": "r²SCAN", "starting_structure": "a measured one from the Crystallography Open Database"}, "values": {"filled_shells": {"Pb 6s": {"electrons_per_atom": 1.8, "centre_eV": -5.39, "lower_mark_eV": -8.0, "upper_mark_eV": -0.7}, "Pb 6p": {"electrons_per_atom": 0.9, "centre_eV": -3.11, "lower_mark_eV": -6.0, "upper_mark_eV": -0.9}, "B 2p": {"electrons_per_atom": 1.1, "centre_eV": -5.62, "lower_mark_eV": -8.1, "upper_mark_eV": -2.9}, "O 2p": {"electrons_per_atom": 4.9, "centre_eV": -3.53, "lower_mark_eV": -7.6, "upper_mark_eV": -1.1}}, "shares_within_0.3_eV_of_the_valence_band_top_percent": {"O 2p": 68, "Pb 6s": 21, "Pb 6p": 8, "B 2p": 1, "the rest": 2}, "shares_within_0.3_eV_of_the_conduction_band_bottom_percent": {"Pb 6p": 74, "O 2p": 11, "B 2p": 2, "Pb 6s": 2, "the rest": 11}, "shares_of_the_highest_filled_state_percent": {"O 2p": 67, "Pb 6s": 24, "Pb 6p": 7, "B 2p": 1, "the rest": 1}, "shares_of_the_lowest_empty_state_percent": {"Pb 6p": 75, "O 2p": 10, "B 2p": 2, "Pb 6s": 2, "the rest": 11}}, "ground_state": {"method": "r²SCAN", "program": "our DFT code", "energy_above_hull_meV_per_atom": 1, "magnetic_order": "none"}, "run_times": {"this_property": ["Our DFT code, r²SCAN single point with density of states (37 atoms, 60 k-points, 450-point k-mesh for the density of states): 1.8 min on 16 vCPUs (AMD EPYC)."]}}